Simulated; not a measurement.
{"formula": "Bi14O20(SO4)", "space_group": "Cm", "property": "band gap", "method": {"name": "HSE06, without phonons or spin–orbit coupling, but for the values that name the coupling", "program": "dft", "known_error": "In our tests on 56 compounds of Tl, Pb or Bi, HSE06 without spin–orbit coupling missed the measured gap by 0.5 eV on average, and was usually too wide."}, "notes": ["The change that spin–orbit coupling makes to the gap is from HSE06 made self-consistent with it.", "HSE06's band edges weren't searched for again with the coupling, so its gap with that may really be narrower.", "In our tests on 16 gaps under 4 eV, HSE06 with the coupling was 0.2 eV narrower than measured on average, and it can be 1 eV narrower in an ionic crystal.", "Coordinates of k are in the reciprocal axes of the conventional cell."], "caution": "The crystal's structure or ground state is in some doubt; see the notes after the results.", "structure": {"cell": {"a": 12.327, "b": 17.25, "c": 8.71, "beta": 134.94}, "sites": [["Bi", "2a", 0, 0, 0], ["Bi", "2a", 0.1094, 0, 0.682], ["Bi", "2a", 0.3404, 0, 0.5667], ["Bi", "2a", 0.7677, 0, 0.106], ["Bi", "4b", 0.0534, 0.1566, 0.3427], ["Bi", "4b", 0.1584, 0.3317, 0.7384], ["Bi", "4b", 0.2538, 0.169, 0.14], ["Bi", "4b", 0.3504, 0.3288, 0.5257], ["Bi", "4b", 0.4469, 0.1702, 0.9328], ["S", "2a", 0.5144, 0, 0.3302], ["O", "2a", 0.3479, 0, 0.1238], ["O", "2a", 0.5294, 0, 0.5165], ["O", "4b", 0.0499, 0.3778, 0.8315], ["O", "4b", 0.0508, 0.1225, 0.8353], ["O", "4b", 0.088, 0.4295, 0.3417], ["O", "4b", 0.1309, 0.2449, 0.1596], ["O", "4b", 0.176, 0.0773, 0.2791], ["O", "4b", 0.2311, 0.0787, 0.6422], ["O", "4b", 0.304, 0.2434, 0.6623], ["O", "4b", 0.2991, 0.2556, 0.0043], ["O", "4b", 0.3718, 0.423, 0.0338], ["O", "4b", 0.427, 0.4219, 0.3909], ["O", "4b", 0.4803, 0.256, 0.5119]], "relaxed_in": "r²SCAN", "starting_structure": "a calculated one from the Materials Project"}, "values": {"band_gap_eV": 3.94, "gap_type": "indirect, but nearly direct", "valence_top_at": "zone-boundary point k = (0, 1, 0)", "conduction_bottom_at": "zone-boundary point k = (0, 0, 0.5)", "least_direct_gap_eV": 3.95, "least_direct_gap_at": "zone-boundary point k = (0, 0, 0.5)", "band_gap_with_spin_orbit_eV": 3.56, "gap_type_with_spin_orbit": "indirect", "least_direct_gap_with_spin_orbit_eV": 3.59}, "ground_state": {"method": "r²SCAN", "program": "dft", "energy_above_hull_meV_per_atom": 0, "band_gap_eV": 3.26, "band_gap_with_spin_orbit_eV": 2.9, "magnetic_order": "none"}, "notes_on_the_results": {"notes": ["The remaining notes are on the crystal's structure and ground state.", "The ground state's band edges weren't searched for again with spin–orbit coupling, so its gap with that may be too wide."]}, "run_times": {"this_property": ["HSE06 single point with band energies (39 atoms, 12 k-points, bands at 6 k-points): 96 s on 32 vCPUs (AMD EPYC).", "HSE06 single point with band energies (39 atoms, 6 k-points, bands at 1 k-point): 46 s on 16 vCPUs (AMD EPYC).", "HSE06+SOC single point with band energies (39 atoms, 6 k-points, bands at 1 k-point): 3.3 min on 32 vCPUs (AMD EPYC).", "Together these used 2.8 vCPU-hours."]}}